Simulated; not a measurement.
{"formula": "Ag2GaBS4", "space_group": "I-4", "property": "point defect", "of": {"defect": "Ho on Ag's site", "site": ["Ag", "2c", 0, 0.5, 0.25]}, "method": {"name": "r²SCAN supercell at one k-point, searched from several starting structures in PBEsol, corrected for its size, and set against HSE06's band edges, with the 4f electrons of Ho held in the core, as many as Ho³⁺ has", "program": "VASP 6.6.1, with our DFT code for the band edges and the permittivity, and pydefect 0.10.1 for the correction", "known_error": "This sort of defect wasn't checked systematically, but donors' levels deeper than 0.1 eV were 0.4 eV from measured ones on average, and anion vacancies' 0.6 eV; any level at which the 4f shell of Ho gains or loses an electron is missing, and so is any charge that needs one; formation energies were 0.5 eV off for Schottky and Frenkel pairs, nearly all in halides, and a like calculation of neutral oxygen vacancies was 0.8 eV off."}, "notes": ["Only the nearest neighbours are listed, so longer bonds may be left out.", "The remaining notes are on the crystal's structure and ground state.", "r²SCAN puts Cu's and Ag's filled d levels too high, so such a compound's gap is typically 0.6 to 1.1 eV too narrow, and can close."], "caution": "Some of these results are doubtful; see the notes after them.", "values": {"stable_charges": null, "transition_levels": null, "formation_energy_with_fermi_level_at_valence_band_top_eV": null, "formation_energy_with_fermi_level_in_mid_gap_eV": null}, "structure": {"cell": {"a": 5.611, "c": 9.543}, "sites": [["Ag", "2a", 0, 0, 0], ["Ag", "2c", 0, 0.5, 0.25], ["Ga", "2b", 0, 0, 0.5], ["B", "2d", 0, 0.5, 0.75], ["S", "8g", 0.1853, 0.2802, 0.637]], "relaxed_in": "r²SCAN", "starting_structure": "a calculated one from the Alexandria database"}, "ground_state": {"method": "r²SCAN", "program": "our DFT code", "energy_above_hull_meV_per_atom": 20, "magnetic_order": "none"}, "notes_on_the_results": {"notes": ["Charges from +2 to −4 were calculated, in a supercell of 48 atoms whose images lie 10.1 Å apart. There, at one mean-value k-point, away from Γ, VASP relaxed 29 defect structures with PBEsol, and then, with r²SCAN, the best at each charge that the defect held. A relaxation stops, often at its first step in the second functional, once it is predicted to gain under 4 meV more in the first or 8 meV in the second, and that gain is counted. One that runs out of steps may have up to 50 meV left. The size correction (after Kumagai and Oba) uses a static permittivity of 9.0 to 9.5 by axis. Of two sites it is on the one that is lowest at a charge of +2, by 0.10 eV in PBEsol. Its other charges were started only there, and on another site its levels may differ.", "The band edges are HSE06's, by our DFT code, 2.8 eV apart. Aligned by the mean electrostatic potential, HSE06's valence-band top lies 0.51 eV below r²SCAN's, and its conduction-band bottom 0.21 eV above r²SCAN's, whose gap is 2.09 eV with the supercell's settings. Unless it is said below, a deep level stays put while those edges move, so its depth changes by that edge's shift.", "The defect's levels aren't settled, since at a charge of −2 and −3 the whole cell rearranged. Started from the same rearrangement, the perfect supercell gains nothing that matters in PBEsol, so the rearrangement is the defect's own, and reaches too far for this cell.", "The study goes on without counting those runs of the defect, so none of the numbers below is settled. That leaves no calculated state at a charge of −2 and −3, though one there may be stable. It may lie far lower, so any formation energy below may be far too high, and any charge beyond those that were calculated is a guess. As the Fermi level rises through the gap, the defect's charge goes from +2 to 0, then −1. (+2/0) lies 1.66 eV above the valence-band top and 1.16 eV below the conduction-band bottom. It takes more than one electron at once (negative U), and there the charge +1 lies 0.22 eV higher. (0/−1) lies 2.74 eV above the valence-band top and 0.08 eV below the conduction-band bottom.", "At a charge of +2, it has 6 S at 2.65 to 3.14 Å, where Ag had 4 S at 2.60 Å, and lies 0.8 Å off the site. At a charge of 0, it has 6 S at 2.69 to 3.25 Å and 1 Ga at 2.81 Å, where Ag had 4 S at 2.60 Å, and lies 0.7 Å off the site, and one Ga atom has moved 1.6 Å towards the defect's site. At a charge of −1, with one unpaired electron and 62% of the atoms' spin on one Ga, one Ho and one S, it has 5 S at 2.66 to 3.01 Å, 2 Ga at 2.80 to 3.09 Å and 1 Ag at 3.21 Å, where Ag had 4 S at 2.60 Å, and lies 0.8 Å off the site, and one Ga atom has moved 1.7 Å towards the defect's site.", "Formation energy, not settled: 3.04 eV with the Fermi level in mid-gap (0.22 eV at the valence-band top and 3.45 eV at the conduction-band bottom), under the conditions of growth that favour the defect most, with chemical potentials, counted from the elements at 0 K, of −5.32 eV for Ho and 0.00 eV for Ag, in equilibrium with elemental Ag, solid AgBS₂ (structure by analogy), solid B₂S₃ from our own calculations and solid Ho₂S₃ (structure by analogy). These energies put the crystal 20 meV per atom above its competing phases of other formulas, which is within the functional's error, so it is taken as level with them, which narrows the chemical potentials' range or fixes them.", "At a charge of 0 the defect can capture a hole from the valence-band top, which frees 1.44 eV. Its luminescence isn't settled, since its levels aren't, so these numbers are only for information. The atoms then move, by 14.6 amu^½ Å in mass-weighted distance, and give 0.72 eV to phonons, so the emission peaks at 0.71 eV. Of that relaxation, 0.08 eV is the correction for the cell's size, mostly for the ions' polarisation beyond it. The motion and its forces are only those within the cell. By the forces that set off that motion, the phonons' mean energy is 24 meV, and so the Huang–Rhys factor is 30. That makes the band 0.31 eV wide at half its height in the cold, and 0.47 eV at 300 K. The two states' parabolas cross 0.18 eV up, which is the classical barrier to capture without light. Any error in HSE06's gap passes into these energies. This capture is at the level (+1/0), 1.44 eV above the valence-band top and 1.38 eV below the conduction-band bottom. That isn't among the levels above, since the state at a charge of +1 misses being stable by 0.22 eV where it comes nearest. In that state, with one unpaired electron and 55% of the atoms' spin on one Ho, it has 6 S at 2.64 to 3.07 Å, where Ag had 4 S at 2.60 Å, and lies 0.9 Å off the site.", "At a charge of 0, −2, −3 and −4 at least one starting structure didn't settle, or rearranged the whole cell, and is left out. The 4f electrons of Ho are held in the core, so any band edge, level or trapping that they would bring is left out.", "These further numbers aren't settled. States at a charge of −2 and −3 aren't counted, since the whole cell rearranged. If they are counted, then by r²SCAN's own states, at +2, +1, 0, −1, −2 and −3, (0/−2) lies 0.11 eV below the conduction-band bottom, and the uncounted state at a charge of −3 misses being stable by 0.50 eV."]}, "run_times": {"this_property": ["Our DFT code, r²SCAN single point (8 atoms, 4×4×4 k-mesh): 8 s on 4 vCPUs (AMD EPYC).", "Our DFT code, HSE06 single point with band energies (8 atoms, 4×4×4 k-mesh, bands at 1 k-point): 25 s on 16 vCPUs (AMD EPYC).", "Our DFT code, r²SCAN single point with band energies (8 atoms, 5×5×5 k-mesh, bands at 4 k-points): 7 s on 4 vCPUs (AMD EPYC).", "Our DFT code, r²SCAN DFPT Γ-point phonons, permittivity and Born charges with their ground state (8 atoms, 5×5×5 k-mesh, further k-points of its own for the field's response): 21 s on 16 vCPUs (AMD EPYC).", "pydefect, finite-size charge corrections, 32 runs: 2 to 3 s each on 4 vCPUs, summing to 68 s.", "Its runs, timed or not, include those on the perfect crystal, and any on an element, but not those behind its hull of competing phases."]}}